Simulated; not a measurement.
{"material": "amorphous Hf₈₂Ta₁₈ oxide", "family": "optical oxide films and glasses", "design": {"base": "Hf", "second": "Ta", "second_percent": 18, "third": null, "third_percent": 0, "fourth": null, "fourth_percent": 0}, "nominal_atomic_percent": {"Hf": 26.54, "O": 67.64, "Ta": 5.83}, "method": "The learned potential PET-MAD-S 1.6 cooled 6 melts of about 102 atoms (starting temperature 4100 to 4500 K) at 91 to 99 K/ps, with its pressure corrected to DFT's, to 45% of their starting temperature, and then to 300 K in a few ps. r²SCAN+rVV10 then relaxed each glass's atoms and volume at 0 K. Springs kept the hot anions from pairing. So fast a quench leaves more disorder than a real glass has, and the composition may really crystallise or unmix. VASP then calculated the cells in r²SCAN+rVV10 at one k-point, without spin. A learned potential proposes how the ions follow a strain or a field, and directions in which it slides are pinned. That can leave one cell's modulus a fifth too high. The moduli are Voigt's averages, an upper bound. Neighbours are counted within 1.32 times the cation's usual distance to its three nearest anions, and their means are over the cations. The mean bond length averages each kind of bond's median. The formation energy is from the elements' crystals and molecules, with no correction. The electrons' responses are plain r²SCAN's. The spectrum is of independent electrons on a finer mesh, with the empty bands raised by HSE06's shift. Tauc's line is fitted where α is 30,000 to 200,000 per cm, and no gap is given where it ends well below the cells' lowest transitions. The index is at 633 nm, from ε∞ in a finite field, with that spectrum's dispersion.", "check_against_measurements": {"summary": "Against measurements on dense films and bulk glasses of oxides and oxynitrides, this method's mean error, and its root-mean-square error in a change, were: density 1% low and 5% (45 cases); Young's modulus 18% low and 21% (29 cases); index 1% high and 3% (34 cases); dielectric constant κ 3% low and 37% (76 cases); Tauc gap 13% low and 23% (31 cases, and 1 with no value). Over amorphous materials of all sorts, they were 1% high and 2% for 50 bond lengths, and 1% high and 13% for 53 coordination numbers. No formation energy or thermal conductivity was compared.", "properties": {"density": {"bar": "met", "least_change_taken_as_resolved": "12%"}, "Young's modulus": {"bar": "missed, with an error in a change of 21% (23% among films), against a bar of 11% and 64% for predicting no change", "least_change_taken_as_resolved": "26%"}, "refractive index": {"bar": "missed, with an error in a change of 4.1% among films, against a bar of 3.5% and 19% for predicting no change", "least_change_taken_as_resolved": "7%"}, "dielectric constant κ": {"bar": "missed, with an error in a change of 37% (45% among films), against a bar of 15% and 90% for predicting no change", "least_change_taken_as_resolved": "57%"}, "Tauc gap": {"bar": "missed, with an error in a change of 23%, against a bar of 9% and 39% for predicting no change", "least_change_taken_as_resolved": "26%"}, "mean bond length": {"bar": "missed, with an error in a change of 2.7% among films, against a bar of 2% and 22% for predicting no change", "least_change_taken_as_resolved": "4%"}, "mean coordination number": {"bar": "missed, with an error in a change of 13% (15% among films), against a bar of 10% and 69% for predicting no change", "least_change_taken_as_resolved": "17%"}}}, "density_g_per_cm3": {"mean": 9.225, "standard_error": 0.059, "cells": 6}, "youngs_modulus_gpa": {"mean": 136.854, "standard_error": 6.73, "cells": 6}, "refractive_index": {"mean": 2.105, "standard_error": 0.008, "cells": 4}, "static_dielectric_constant": {"mean": 19.094, "standard_error": 0.577, "cells": 4}, "tauc_gap_ev": {"mean": 5.009, "standard_error": 0.069, "cells": 4}, "mean_coordination": {"mean": 6.343, "standard_error": 0.052, "cells": 6}, "mean_bond_length_angstrom": {"mean": 2.087, "standard_error": 0.003, "cells": 6}, "formation_energy_ev_per_atom": {"mean": -3.579, "standard_error": 0.006, "cells": 6}, "neighbours": {"Hf": {"O": {"number": 6.432, "median_distance_angstrom": 2.108}}, "O": {"Hf": {"number": 2.517, "median_distance_angstrom": 2.108}, "Ta": {"number": 0.517, "median_distance_angstrom": 1.987}}, "Ta": {"O": {"number": 5.944, "median_distance_angstrom": 1.987}}}, "spectrum": {"note": "Near and below the gap it includes the defect states that so fast a quench leaves.", "photon_energy_ev": [4.0, 4.5, 5.0, 5.5, 6.0, 6.5, 7.0, 7.5, 8.0], "epsilon_2": [0.0, 0.0, 0.025, 0.357, 1.271, 2.456, 3.697, 4.641, 5.183]}, "notes_on_the_results": {"remarks": ["HSE06's highest filled and lowest empty levels at Γ, which may be a defect's, lie 5.07, 4.94, 4.97, 4.96 eV apart in the cells. It puts the six levels on each side of the gap 1.09 eV further apart, on average, than r²SCAN does.", "Tauc's line is fitted to the cells' mean r²SCAN spectrum of independent electrons, raised by that much, where α is 30,000 to 200,000 cm⁻¹. α first reaches 10,000 cm⁻¹ at 5.25 eV and 100,000 cm⁻¹ at 5.85 eV.", "The cells' own indices are 2.101, 2.084, 2.123, 2.110, and those cells' mean density is 9.159 g/cm³."]}, "run_times": ["melt and quench on the learned potential PET-MAD-S 1.6, 6 runs (102 atoms): 4,979 to 10,414 s each on 4 vCPUs (AMD EPYC).", "r²SCAN+rVV10 relaxation in VASP, 6 runs (102 atoms): 305 to 1,358 s each on 16 vCPUs (AMD EPYC, Intel Xeon).", "r²SCAN response to a field in VASP, 4 runs (102 atoms): 1,003 to 1,669 s each on 16 vCPUs (AMD EPYC, Intel Xeon).", "r²SCAN+rVV10 force constants in VASP, 4 runs (102 atoms): 524 to 686 s each on 16 vCPUs (AMD EPYC, Intel Xeon).", "r²SCAN+rVV10 elastic constants in VASP, 6 runs (102 atoms): 824 to 1,293 s each on 16 vCPUs (AMD EPYC, Intel Xeon).", "HSE06 levels in VASP, 4 runs (102 atoms): 230 to 317 s each on 16 vCPUs (AMD EPYC, Intel Xeon).", "r²SCAN optical spectrum in VASP, 4 runs (102 atoms): 534 to 1,131 s each on 16 vCPUs (AMD EPYC, Intel Xeon)."]}